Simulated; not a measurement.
{"formula": "FeRhSbO6", "space_group": "P-31c", "property": "Mössbauer parameters", "of": {"nucleus": "121Sb"}, "method": {"name": "r²SCAN", "program": "dft", "known_error": "In our tests its isomer shifts missed 16 measured ones by 0.5 mm/s on average, and its quadrupole couplings missed 83 measured ones of various elements, three of them Sb's, by 10% in the median."}, "notes": ["The parameters are for atoms at rest. Velocities are for the γ ray of 37.13 keV. They are calculated without the U, on the structure and in the magnetic order that r²SCAN+U gave. The coupling is eQVzz, for the ground level's tabulated quadrupole moment Q of −543 mb (Stone, IAEA, INDC(NDS)-0833, 2021).", "The hyperfine field rests on the calculated magnetic order, leaves out its orbital and dipolar parts, and isn't given as a value. At Sb in Pd₂MnSb it was 15% too large (Phys. Rev. C 13, OSTI 7362589).", "The isomer shift is against InSb, from the density at the nucleus by a straight line that is fitted to the measured shifts of 16 sites. In our tests that line put InSb itself at +0.47 mm/s, and not at zero. How well it ranks similar crystals hasn't been tested.", "Spin–orbit coupling is left out, which can move the gradients at and beside Sb. In our tests it moved some heavy elements' by next to nothing, and Bi's in Bi₂Se₃ by over half.", "The gradients are those of the magnetic state, whose order, uneven filling of the orbitals or slight distortion can give a site a gradient or an asymmetry that the structure's symmetry forbids.", "The remaining notes are on the crystal's structure and ground state.", "The magnetic orders were compared without spin–orbit coupling, which is strong on Rh, and can change which is lowest.", "r²SCAN+U can choose the wrong magnetic order, or give one to a crystal that really has none."], "caution": "The crystal's structure or ground state is in some doubt; see the notes after the results.", "values": {"sites": {"Sb": {"isomer_shift_mm_per_s": 6.82, "quadrupole_coupling_mm_per_s": -2.27, "Vzz_1e21_V_per_m2": 5.18, "asymmetry": 0, "Vzz_axis": "along c", "contact_hyperfine_field_T": null}}}, "structure": {"cell": {"a": 5.103, "c": 8.679}, "sites": [["Fe", "2b", 0, 0, 0], ["Rh", "2c", "1/3", "2/3", 0.25], ["Sb", "2d", "2/3", "1/3", 0.25], ["O", "12i", 0.0007, 0.3399, 0.1282]], "relaxed_in": "r²SCAN+U (U = 2.5 eV on Fe)", "starting_structure": "a calculated one from the Alexandria database"}, "ground_state": {"method": "r²SCAN+U", "program": "dft", "energy_above_hull_meV_per_atom": 120, "magnetic_order": "ferrimagnetic", "kind_of_order_is_decided_in_this_method": false}, "notes_on_the_results": {"notes": ["At Sb the calculation gives a contact hyperfine field of −8.2 T, counted as positive along the crystal's net spin moment.", "By Löwdin's projections, Sb's valence shell holds 1.04 s and 1.75 p electrons, of which the p orbital along the axis of Vzz holds 0.57 electrons, and the two across it 0.59 each on average. These counts move charge from anions to cations, so they compare only between sites with like neighbours, and to about 0.03 electron. In our tests an imbalance of under 0.2 electron followed the gradient poorly. In a few test crystals an s electron was worth about −19 mm/s of shift, and a p electron +1.", "The remaining notes are on the crystal's structure and ground state.", "The magnetic order is undecided, since the lowest states are too close to rank with confidence.", "The Rh ions lie on a symmetry axis and, by a rough count from the net moment, may have their d level partly filled, and no run started from a Jahn–Teller distortion that alternates from ion to ion. So r²SCAN+U could have missed a gap that needs such a distortion, or an order of the orbitals or charges.", "The electrons with a U may settle in several states, and this is the lowest that a search found in this cell.", "The crystal comes out as a metal with its U, which suits insulators: a U favours moments, and an order of charges or orbitals that would open a gap can be missed."]}, "run_times": {"this_property": ["r²SCAN single point (18 atoms, 48 k-points, spin-polarised): 28 s on 4 vCPUs (AMD EPYC).", "r²SCAN single point, 2 runs (18 atoms, 600 k-points, spin-polarised): 51 to 54 s each on 16 vCPUs (AMD EPYC).", "r²SCAN single point with electric field gradients, 2 runs (18 atoms, spin-polarised): 51 s (600 k-points) and 1.8 min (1,296 k-points) on 16 vCPUs (AMD EPYC).", "Together these used 72 vCPU-minutes."]}}